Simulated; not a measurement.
{"material": "amorphous Ho₀.₉Ca₀.₁O₁.₄₅ on GaN", "family": "amorphous insulators on GaN and silicon carbide", "design": {"channel": "GaN", "host": "Ho", "guest": "Ca", "share": 0.1, "nitrogen": 0}, "what": "one cell of amorphous Ho₀.₉Ca₀.₁O₁.₄₅", "formula": "Ca4Ho36O58", "method": "Quenched from the melt with the learned potential PET-MAD, which also gave the vibrations, and relaxed with its cell in r²SCAN (our DFT code). The gap with vibrations is from one snapshot, so its difference from the gap at rest is noisy. A gap is at Γ. It passes over one filled level for every 20 anions, and up to as many empty ones that are spread over fewer than ten atoms. The optical permittivity is from r²SCAN in VASP.", "check_against_measurements": {"summary": "Barriers for holes were compared with 18 photoemission values from three groups, mostly of simple oxides on GaN. A change of insulator within one group's values was 0.63 eV off, against 1.03 eV for predicting no change, but among the metal oxides alone it was hardly better than predicting no change. Barriers for electrons failed the same check (1.6 eV off, no better than no change), and oxynitrides, the interface's own dipole and the other properties are unchecked.", "properties": {"barrier for holes": {"bar": "missed, with an error in a change of 0.63 eV, where 0.5 was allowed and predicting no change gives 1.03", "least_change_taken_as_resolved": "0.65 eV"}}, "failed": {"barrier for electrons": "an error in a change of 1.63 eV, against a bar of 0.50 and 1.60 for predicting no change"}}, "known_limit": "Against 12 measured cases on GaN and SiC, ten of this method's conduction edges were within about 0.8 eV, as often high as low. MgO's was about 3 eV too low, and that of an oxide of Al and Ti 1.5 eV too high. So a change in the barrier for electrons between insulators was no better than predicting none. Where our DFT code holds a lanthanide's 4f shell in the core, it uses pslibrary's PAW files with an added f projector. That projector was set by agreement with VASP, so a repeat in VASP isn't wholly independent.", "caveats": ["The learned potential treated Ho as Y. DFT has Ho with its 4f shell in the core, so the edges leave out any 4f levels.", "By our own rule, a cell is partly crystallised if its cations' strongest Bragg peak is over half a perfect crystal's. Glassy ones have 0.15 to 0.4 of it, and some lie between.", "The hybrid's gaps of these glasses can miss those of real films by about 2 eV either way. Silica's is 9.9 eV against a measured 8.9 (Afanas'ev and Stesmans, 2000), and MgO's barriers on GaN are 2.3 eV for holes and 0.1 for electrons, against a measured 1.2 and 2.8 (Supardan and colleagues, 2019)."], "quench_ps": 13.8, "partly_crystallised": false, "density_g_cm3": 7.726, "optical_permittivity_zz": 3.651, "gap_ev": {"r2scan": 3.668, "hse06": 4.679, "dielectric_dependent_pbe0": 5.623, "dielectric_dependent_pbe0_with_vibrations": 5.484}, "cations": {"Ca": {"anions_around": 5.75, "median_bond_angstrom": 2.376}, "Ho": {"anions_around": 6.111, "median_bond_angstrom": 2.266}}, "largest_force_left_ev_angstrom": 0.037, "structure_from_learned_potential": {"lattice_angstrom": [[11.646, 0.0, 0.0], [0.0, 11.646, 0.0], [0.0, 0.0, 11.646]], "sites_fractional": [["O", 0.9398, 0.0536, 0.514], ["Ho", 0.7258, 0.1123, 0.1324], ["Ho", 0.8372, 0.9918, 0.3678], ["Ho", 0.9346, 0.5794, 0.973], ["O", 0.8905, 0.7221, 0.8347], ["O", 0.1658, 0.0805, 0.3765], ["Ho", 0.2838, 0.2033, 0.2555], ["Ho", 0.9841, 0.0654, 0.9769], ["Ho", 0.0774, 0.7818, 0.8234], ["Ho", 0.6007, 0.8646, 0.6972], ["O", 0.6929, 0.193, 0.5248], ["O", 0.0233, 0.5363, 0.596], ["Ho", 0.3966, 0.0717, 0.6818], ["Ho", 0.8674, 0.3645, 0.197], ["O", 0.709, 0.2253, 0.99], ["O", 0.0335, 0.2683, 0.5965], ["O", 0.3333, 0.5162, 0.335], ["O", 0.5928, 0.0694, 0.7212], ["Ho", 0.6061, 0.3217, 0.6385], ["O", 0.4402, 0.2671, 0.3169], ["Ho", 0.6846, 0.6682, 0.1863], ["Ca", 0.6872, 0.5862, 0.7942], ["O", 0.6687, 0.3366, 0.2136], ["O", 0.8529, 0.7152, 0.0813], ["O", 0.5479, 0.4084, 0.4538], ["Ho", 0.0274, 0.2177, 0.4191], ["O", 0.8213, 0.555, 0.2638], ["O", 0.6087, 0.8085, 0.0854], ["O", 0.2153, 0.3597, 0.8266], ["Ho", 0.3798, 0.6882, 0.6878], ["O", 0.0059, 0.9102, 0.2771], ["O", 0.5683, 0.6375, 0.3371], ["Ho", 0.851, 0.8047, 0.6326], ["O", 0.1022, 0.6147, 0.9015], ["O", 0.7581, 0.8138, 0.3023], ["O", 0.0341, 0.8446, 0.6445], ["Ho", 0.4731, 0.7032, 0.9802], ["O", 0.643, 0.033, 0.3018], ["O", 0.1971, 0.3149, 0.388], ["O", 0.0763, 0.6264, 0.3379], ["Ho", 0.7869, 0.0915, 0.6593], ["Ho", 0.5022, 0.4628, 0.2716], ["O", 0.2083, 0.8345, 0.4473], ["Ho", 0.7656, 0.8338, 0.9472], ["O", 0.5541, 0.5055, 0.6782], ["Ca", 0.3987, 0.4166, 0.7809], ["O", 0.7751, 0.4754, 0.9482], ["O", 0.4152, 0.8825, 0.7087], ["Ca", 0.6138, 0.3941, 0.0192], ["O", 0.2351, 0.3428, 0.1442], ["O", 0.6084, 0.7528, 0.8556], ["Ho", 0.8453, 0.298, 0.8964], ["O", 0.4216, 0.2599, 0.6208], ["O", 0.3706, 0.8521, 0.0213], ["O", 0.7766, 0.468, 0.5443], ["O", 0.5421, 0.5581, 0.1024], ["O", 0.3814, 0.1056, 0.8576], ["O", 0.1041, 0.9217, 0.9423], ["Ho", 0.9339, 0.7422, 0.2591], ["O", 0.1956, 0.7005, 0.695], ["O", 0.5505, 0.0843, 0.0686], ["O", 0.5008, 0.7428, 0.5361], ["O", 0.2919, 0.0369, 0.1584], ["O", 0.2076, 0.0744, 0.6657], ["Ho", 0.1957, 0.9265, 0.2829], ["Ho", 0.5615, 0.1488, 0.8923], ["Ho", 0.9037, 0.5394, 0.4288], ["Ho", 0.618, 0.5806, 0.5208], ["O", 0.4251, 0.8679, 0.3123], ["Ho", 0.1486, 0.5181, 0.7473], ["Ho", 0.2704, 0.008, 0.969], ["O", 0.9171, 0.7283, 0.4656], ["Ho", 0.9105, 0.3908, 0.6511], ["O", 0.9428, 0.1396, 0.8118], ["Ho", 0.6201, 0.2215, 0.3626], ["O", 0.9782, 0.3841, 0.3456], ["Ho", 0.3501, 0.3783, 0.4898], ["Ho", 0.5997, 0.8554, 0.3984], ["O", 0.5489, 0.3264, 0.8482], ["Ho", 0.1216, 0.3424, 0.0006], ["O", 0.7729, 0.2801, 0.7241], ["O", 0.3893, 0.6022, 0.8495], ["O", 0.7068, 0.6974, 0.6413], ["O", 0.1474, 0.1598, 0.9498], ["O", 0.9464, 0.247, 0.0539], ["O", 0.3044, 0.5112, 0.6151], ["Ho", 0.1191, 0.2073, 0.7584], ["O", 0.7769, 0.926, 0.7677], ["O", 0.8234, 0.9879, 0.0393], ["O", 0.8528, 0.1689, 0.289], ["Ho", 0.1, 0.6993, 0.5239], ["Ho", 0.1506, 0.464, 0.2712], ["Ca", 0.373, 0.7033, 0.389], ["O", 0.0183, 0.4683, 0.1114], ["Ho", 0.48, 0.9375, 0.1483], ["O", 0.9874, 0.4089, 0.8252], ["O", 0.7213, 0.9262, 0.5319], ["Ho", 0.1138, 0.9791, 0.5444]]}, "structure_after_r2scan": {"lattice_angstrom": [[11.436, -0.038, -0.276], [-0.038, 11.267, 0.129], [-0.276, 0.129, 11.729]], "sites_fractional": [["O", 0.9432, 0.0918, 0.5279], ["Ho", 0.6948, 0.0374, 0.1171], ["Ho", 0.8293, 0.0196, 0.3893], ["Ho", 0.925, 0.5658, 0.9922], ["O", 0.9272, 0.7166, 0.8598], ["O", 0.2113, 0.099, 0.3766], ["Ho", 0.3104, 0.2131, 0.2469], ["Ho", 0.9868, 0.0677, 0.9471], ["Ho", 0.1198, 0.7618, 0.8606], ["Ho", 0.6107, 0.8553, 0.6846], ["O", 0.6973, 0.1823, 0.4888], ["O", 0.9826, 0.5524, 0.6159], ["Ho", 0.3863, 0.0608, 0.6501], ["Ho", 0.8847, 0.3106, 0.1953], ["O", 0.6883, 0.1973, 0.0095], ["O", 0.089, 0.3252, 0.6274], ["O", 0.3242, 0.5369, 0.3082], ["O", 0.5872, 0.0615, 0.7096], ["Ho", 0.6137, 0.3091, 0.595], ["O", 0.4758, 0.3014, 0.2103], ["Ho", 0.6914, 0.6872, 0.1959], ["Ca", 0.6396, 0.5519, 0.7984], ["O", 0.7172, 0.3841, 0.2236], ["O", 0.8491, 0.7029, 0.0967], ["O", 0.5455, 0.4047, 0.4201], ["Ho", 0.1055, 0.2207, 0.4719], ["O", 0.7923, 0.6224, 0.3622], ["O", 0.611, 0.8354, 0.092], ["O", 0.2215, 0.3633, 0.8359], ["Ho", 0.3905, 0.6804, 0.6789], ["O", 0.0063, 0.9433, 0.3296], ["O", 0.5569, 0.6673, 0.3313], ["Ho", 0.8816, 0.7557, 0.6725], ["O", 0.1093, 0.571, 0.9363], ["O", 0.7558, 0.8588, 0.2966], ["O", 0.0664, 0.8301, 0.6876], ["Ho", 0.4859, 0.7146, 0.9715], ["O", 0.5782, 0.0393, 0.2742], ["O", 0.2374, 0.3294, 0.3916], ["O", 0.0516, 0.6077, 0.3719], ["Ho", 0.7865, 0.0764, 0.6548], ["Ho", 0.4888, 0.493, 0.2533], ["O", 0.2003, 0.8274, 0.4585], ["Ho", 0.7868, 0.8183, 0.9389], ["O", 0.5182, 0.4983, 0.6296], ["Ca", 0.4018, 0.3996, 0.7764], ["O", 0.7603, 0.4682, 0.9553], ["O", 0.4156, 0.8735, 0.7051], ["Ca", 0.6044, 0.3836, 0.0484], ["O", 0.2141, 0.3384, 0.1528], ["O", 0.6246, 0.7562, 0.8566], ["Ho", 0.8085, 0.2943, 0.9036], ["O", 0.421, 0.2636, 0.6065], ["O", 0.3497, 0.8346, 0.0144], ["O", 0.7674, 0.4354, 0.5542], ["O", 0.5519, 0.5789, 0.0975], ["O", 0.3522, 0.1243, 0.8134], ["O", 0.1174, 0.9313, 0.9355], ["Ho", 0.9292, 0.7634, 0.3214], ["O", 0.211, 0.6602, 0.7307], ["O", 0.4926, 0.0556, 0.0191], ["O", 0.5167, 0.7536, 0.5361], ["O", 0.2856, 0.0427, 0.1554], ["O", 0.1948, 0.0885, 0.6142], ["Ho", 0.2015, 0.941, 0.2988], ["Ho", 0.548, 0.1493, 0.8717], ["Ho", 0.9051, 0.4979, 0.4394], ["Ho", 0.6367, 0.5902, 0.5032], ["O", 0.392, 0.8786, 0.3193], ["Ho", 0.114, 0.4996, 0.7655], ["Ho", 0.2857, 0.0232, 0.967], ["O", 0.946, 0.7929, 0.5004], ["Ho", 0.9073, 0.3509, 0.6676], ["O", 0.9557, 0.1564, 0.7814], ["Ho", 0.6313, 0.2365, 0.3168], ["O", 0.9896, 0.3448, 0.3582], ["Ho", 0.3705, 0.4188, 0.4937], ["Ho", 0.587, 0.8707, 0.3911], ["O", 0.5609, 0.3392, 0.8574], ["Ho", 0.1127, 0.3496, 1.0], ["O", 0.7502, 0.2573, 0.726], ["O", 0.444, 0.5898, 0.8365], ["O", 0.7127, 0.6743, 0.6547], ["O", 0.1538, 0.1664, 0.9501], ["O", 0.9461, 0.2405, 0.0325], ["O", 0.2893, 0.581, 0.5424], ["Ho", 0.1564, 0.196, 0.7618], ["O", 0.7969, 0.9076, 0.7554], ["O", 0.8326, 0.9809, 0.0131], ["O", 0.7945, 0.145, 0.2504], ["Ho", 0.12, 0.6776, 0.5481], ["Ho", 0.1446, 0.4625, 0.2765], ["Ca", 0.3597, 0.7076, 0.4013], ["O", 0.0037, 0.4566, 0.1324], ["Ho", 0.4495, 0.9295, 0.1533], ["O", 0.9553, 0.4113, 0.836], ["O", 0.7075, 0.9372, 0.5263], ["Ho", 0.0775, 0.9466, 0.5424]]}, "run_times": ["r²SCAN and HSE06 on the channel's crystal in our DFT code (4 atoms): 11 s on 16 vCPUs (Intel Xeon).", "melt, quench and vibrations of the glass with PET-MAD, 6 runs (98 atoms): 780 to 1,859 s each on 4 vCPUs (AMD EPYC, Intel Xeon).", "r²SCAN relaxation of the glass in our DFT code, 6 runs (98 atoms): 123 to 684 s each on 16 vCPUs (AMD EPYC).", "levels of the glass in our DFT code, once with HSE06 and twice with dielectric-dependent PBE0, 6 runs (98 atoms): 219 to 588 s each on 16 vCPUs (AMD EPYC, Intel Xeon).", "melt and quench of the insulator on the channel with PET-MAD, 10 runs (280 atoms): 613 to 1,698 s each on 16 vCPUs (AMD EPYC, Intel Xeon).", "r²SCAN relaxation of the stack in our DFT code, 10 runs (370 atoms): 505 to 1,003 s each on 16 vCPUs (AMD EPYC, Intel Xeon)."]}